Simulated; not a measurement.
{"material": "amorphous Zn₀.₈Sr₀.₂O₁ on GaN", "family": "amorphous insulators on GaN and silicon carbide", "design": {"channel": "GaN", "host": "Zn", "guest": "Sr", "share": 0.2, "nitrogen": 0}, "what": "one periodic stack of amorphous Zn₀.₈Sr₀.₂O₁ and GaN(0001), with two interfaces", "formula": "Ga120Sr14Zn56H18N120O79", "method": "Quenched from the melt with the learned potential PET-MAD, and partly relaxed in r²SCAN with the channel's inner planes held. The barriers use this stack's line-up, HSE06 edges for the channel, and dielectric-dependent PBE0 edges for the vibrating glass. The channel is two mirrored halves, whose backs are capped with hydrogen and face each other across a gap.", "check_against_measurements": {"summary": "Barriers for holes were compared with 18 photoemission values from three groups, mostly of simple oxides on GaN. A change of insulator within one group's values was 0.63 eV off, against 1.03 eV for predicting no change, but among the metal oxides alone it was hardly better than predicting no change. Barriers for electrons failed the same check (1.6 eV off, no better than no change), and oxynitrides, the interface's own dipole and the other properties are unchecked.", "properties": {"barrier for holes": {"bar": "missed, with an error in a change of 0.63 eV, where 0.5 was allowed and predicting no change gives 1.03", "least_change_taken_as_resolved": "0.65 eV"}}, "failed": {"barrier for electrons": "an error in a change of 1.63 eV, against a bar of 0.50 and 1.60 for predicting no change"}}, "known_limit": "Against 12 measured cases on GaN and SiC, ten of this method's conduction edges were within about 0.8 eV, as often high as low. MgO's was about 3 eV too low, and that of an oxide of Al and Ti 1.5 eV too high. So a change in the barrier for electrons between insulators was no better than predicting none.", "caveats": ["By our own rule, a cell is partly crystallised if its cations' strongest Bragg peak is over half a perfect crystal's. Glassy ones have 0.15 to 0.4 of it, and some lie between.", "The hybrid's gaps of these glasses can miss those of real films by about 2 eV either way. Silica's is 9.9 eV against a measured 8.9 (Afanas'ev and Stesmans, 2000), and MgO's barriers on GaN are 2.3 eV for holes and 0.1 for electrons, against a measured 1.2 and 2.8 (Supardan and colleagues, 2019)."], "against_photoemission": "This very pair wasn't compared. In the check's ZnO on GaN, the barrier for holes is 0.71 eV below one group's measured value. This design may miss by another amount.", "quench_ps": 13.8, "partly_crystallised": false, "strongest_bragg_peak_of_the_cations": 0.224, "barriers_ev": {"electrons": 0.164, "holes": 0.183}, "r2scan_gap_at_one_k_point_ev": 1.577, "largest_force_left_ev_angstrom": 0.123, "structure_from_learned_potential": {"lattice_angstrom": [[9.567, 5.524, 0.0], [-9.567, 5.524, 0.0], [0.0, 0.0, 51.004]], "sites_fractional": [["Ga", 0.9989, 0.5009, 0.5504], ["Ga", 0.1643, 0.8321, 0.5521], ["Ga", 0.9947, 0.9996, 0.5508], ["Ga", 0.1691, 0.3367, 0.5495], ["Ga", 0.3322, 0.6691, 0.5502], ["Ga", 0.332, 0.1655, 0.5492], ["Ga", 0.5024, 0.5005, 0.5488], ["Ga", 0.6648, 0.8326, 0.5485], ["Ga", 0.4988, 0.0034, 0.5486], ["Ga", 0.6688, 0.3359, 0.5502], ["Ga", 0.8305, 0.6683, 0.5511], ["Ga", 0.8325, 0.1643, 0.5508], ["N", 0.1651, 0.6671, 0.538], ["N", 0.3293, 0.9982, 0.5373], ["N", 0.1648, 0.1671, 0.5379], ["N", 0.3348, 0.5028, 0.5376], ["N", 0.4978, 0.835, 0.5372], ["N", 0.5002, 0.3317, 0.5374], ["N", 0.6664, 0.6671, 0.5367], ["N", 0.8311, 0.0004, 0.5371], ["N", 0.6691, 0.1694, 0.5378], ["N", 0.8332, 0.5026, 0.5378], ["N", 0.9989, 0.8343, 0.5385], ["N", 0.9992, 0.3325, 0.5382], ["Ga", 0.1664, 0.6671, 0.4996], ["Ga", 0.3321, 0.9991, 0.4992], ["Ga", 0.1661, 0.1664, 0.4994], ["Ga", 0.3335, 0.5006, 0.4991], ["Ga", 0.4995, 0.8332, 0.499], ["Ga", 0.5003, 0.3329, 0.4991], ["Ga", 0.6673, 0.6667, 0.4988], ["Ga", 0.8335, 0.0005, 0.499], ["Ga", 0.6675, 0.1674, 0.4993], ["Ga", 0.8334, 0.5007, 0.4995], ["Ga", 0.0, 0.8333, 0.4999], ["Ga", 0.9997, 0.3332, 0.4995], ["N", 0.0, 0.5, 0.4866], ["N", 0.1667, 0.8333, 0.4866], ["N", 0.0, 0.0, 0.4866], ["N", 0.1667, 0.3333, 0.4866], ["N", 0.3333, 0.6667, 0.4866], ["N", 0.3333, 0.1667, 0.4866], ["N", 0.5, 0.5, 0.4866], ["N", 0.6667, 0.8333, 0.4866], ["N", 0.5, 0.0, 0.4866], ["N", 0.6667, 0.3333, 0.4866], ["N", 0.8333, 0.6667, 0.4866], ["N", 0.8333, 0.1667, 0.4866], ["Ga", 0.0, 0.5, 0.4483], ["Ga", 0.1667, 0.8333, 0.4483], ["Ga", 0.0, 0.0, 0.4483], ["Ga", 0.1667, 0.3333, 0.4483], ["Ga", 0.3333, 0.6667, 0.4483], ["Ga", 0.3333, 0.1667, 0.4483], ["Ga", 0.5, 0.5, 0.4483], ["Ga", 0.6667, 0.8333, 0.4483], ["Ga", 0.5, 0.0, 0.4483], ["Ga", 0.6667, 0.3333, 0.4483], ["Ga", 0.8333, 0.6667, 0.4483], ["Ga", 0.8333, 0.1667, 0.4483], ["N", 0.1667, 0.6667, 0.4357], ["N", 0.3333, 1.0, 0.4357], ["N", 0.1667, 0.1667, 0.4357], ["N", 0.3333, 0.5, 0.4357], ["N", 0.5, 0.8333, 0.4357], ["N", 0.5, 0.3333, 0.4357], ["N", 0.6667, 0.6667, 0.4357], ["N", 0.8333, 1.0, 0.4357], ["N", 0.6667, 0.1667, 0.4357], ["N", 0.8333, 0.5, 0.4357], ["N", 0.0, 0.8333, 0.4357], ["N", 1.0, 0.3333, 0.4357], ["Ga", 0.1667, 0.6667, 0.3973], ["Ga", 0.3333, 1.0, 0.3973], ["Ga", 0.1667, 0.1667, 0.3973], ["Ga", 0.3333, 0.5, 0.3973], ["Ga", 0.5, 0.8333, 0.3973], ["Ga", 0.5, 0.3333, 0.3973], ["Ga", 0.6667, 0.6667, 0.3973], ["Ga", 0.8333, 1.0, 0.3973], ["Ga", 0.6667, 0.1667, 0.3973], ["Ga", 0.8333, 0.5, 0.3973], ["Ga", 0.0, 0.8333, 0.3973], ["Ga", 1.0, 0.3333, 0.3973], ["N", 0.0, 0.5, 0.3848], ["N", 0.1667, 0.8333, 0.3848], ["N", 0.0, 0.0, 0.3848], ["N", 0.1667, 0.3333, 0.3848], ["N", 0.3333, 0.6667, 0.3848], ["N", 0.3333, 0.1667, 0.3848], ["N", 0.5, 0.5, 0.3848], ["N", 0.6667, 0.8333, 0.3848], ["N", 0.5, 0.0, 0.3848], ["N", 0.6667, 0.3333, 0.3848], ["N", 0.8333, 0.6667, 0.3848], ["N", 0.8333, 0.1667, 0.3848], ["Ga", 0.0, 0.5, 0.3464], ["Ga", 0.1667, 0.8333, 0.3464], ["Ga", 0.0, 0.0, 0.3464], ["Ga", 0.1667, 0.3333, 0.3464], ["Ga", 0.3333, 0.6667, 0.3464], ["Ga", 0.3333, 0.1667, 0.3464], ["Ga", 0.5, 0.5, 0.3464], ["Ga", 0.6667, 0.8333, 0.3464], ["Ga", 0.5, 0.0, 0.3464], ["Ga", 0.6667, 0.3333, 0.3464], ["Ga", 0.8333, 0.6667, 0.3464], ["Ga", 0.8333, 0.1667, 0.3464], ["N", 0.1667, 0.6667, 0.3339], ["N", 0.3333, 1.0, 0.3339], ["N", 0.1667, 0.1667, 0.3339], ["N", 0.3333, 0.5, 0.3339], ["N", 0.5, 0.8333, 0.3339], ["N", 0.5, 0.3333, 0.3339], ["N", 0.6667, 0.6667, 0.3339], ["N", 0.8333, 1.0, 0.3339], ["N", 0.6667, 0.1667, 0.3339], ["N", 0.8333, 0.5, 0.3339], ["N", 0.0, 0.8333, 0.3339], ["N", 1.0, 0.3333, 0.3339], ["H", 0.3333, 1.0, 0.3139], ["H", 0.1667, 0.1667, 0.3139], ["H", 0.3333, 0.5, 0.3139], ["H", 0.5, 0.8333, 0.3139], ["H", 0.6667, 0.6667, 0.3139], ["H", 0.6667, 0.1667, 0.3139], ["H", 0.8333, 0.5, 0.3139], ["H", 0.0, 0.8333, 0.3139], ["H", 1.0, 0.3333, 0.3139], ["Ga", 0.0034, 0.4961, 0.0006], ["Ga", 0.1684, 0.8317, 0.0006], ["Ga", 0.0003, 0.9972, 0.9986], ["Ga", 0.1694, 0.3313, 0.9993], ["Ga", 0.3348, 0.6689, 0.0016], ["Ga", 0.3326, 0.1649, 0.9998], ["Ga", 0.5021, 0.5051, 0.9997], ["Ga", 0.6678, 0.8355, 0.0008], ["Ga", 0.5019, 0.0005, 0.0002], ["Ga", 0.6731, 0.3327, 0.9992], ["Ga", 0.8332, 0.6657, 0.0015], ["Ga", 0.8387, 0.1659, 0.0019], ["N", 0.1665, 0.665, 0.0132], ["N", 0.3355, 0.0, 0.0126], ["N", 0.1664, 0.1631, 0.0122], ["N", 0.3361, 0.5008, 0.0125], ["N", 0.5018, 0.8357, 0.0132], ["N", 0.5047, 0.3365, 0.0108], ["N", 0.6667, 0.6674, 0.0127], ["N", 0.8359, 0.9974, 0.0132], ["N", 0.6685, 0.1671, 0.0124], ["N", 0.8353, 0.4981, 0.0124], ["N", 0.0013, 0.832, 0.0126], ["N", 0.0049, 0.3327, 0.0134], ["Ga", 0.1664, 0.6665, 0.0512], ["Ga", 0.3337, 0.0001, 0.0509], ["Ga", 0.1662, 0.1659, 0.0505], ["Ga", 0.3335, 0.4996, 0.0508], ["Ga", 0.5005, 0.8339, 0.0512], ["Ga", 0.5008, 0.3339, 0.0503], ["Ga", 0.6663, 0.6667, 0.0511], ["Ga", 0.8342, 0.9994, 0.0511], ["Ga", 0.6667, 0.1668, 0.0509], ["Ga", 0.8336, 0.4994, 0.0509], ["Ga", 0.0005, 0.834, 0.0508], ["Ga", 0.0012, 0.3336, 0.0512], ["N", 0.0, 0.5, 0.0635], ["N", 0.1667, 0.8333, 0.0635], ["N", 0.0, 0.0, 0.0635], ["N", 0.1667, 0.3333, 0.0635], ["N", 0.3333, 0.6667, 0.0635], ["N", 0.3333, 0.1667, 0.0635], ["N", 0.5, 0.5, 0.0635], ["N", 0.6667, 0.8333, 0.0635], ["N", 0.5, 0.0, 0.0635], ["N", 0.6667, 0.3333, 0.0635], ["N", 0.8333, 0.6667, 0.0635], ["N", 0.8333, 0.1667, 0.0635], ["Ga", 0.0, 0.5, 0.1018], ["Ga", 0.1667, 0.8333, 0.1018], ["Ga", 0.0, 0.0, 0.1018], ["Ga", 0.1667, 0.3333, 0.1018], ["Ga", 0.3333, 0.6667, 0.1018], ["Ga", 0.3333, 0.1667, 0.1018], ["Ga", 0.5, 0.5, 0.1018], ["Ga", 0.6667, 0.8333, 0.1018], ["Ga", 0.5, 0.0, 0.1018], ["Ga", 0.6667, 0.3333, 0.1018], ["Ga", 0.8333, 0.6667, 0.1018], ["Ga", 0.8333, 0.1667, 0.1018], ["N", 0.1667, 0.6667, 0.1144], ["N", 0.3333, 1.0, 0.1144], ["N", 0.1667, 0.1667, 0.1144], ["N", 0.3333, 0.5, 0.1144], ["N", 0.5, 0.8333, 0.1144], ["N", 0.5, 0.3333, 0.1144], ["N", 0.6667, 0.6667, 0.1144], ["N", 0.8333, 1.0, 0.1144], ["N", 0.6667, 0.1667, 0.1144], ["N", 0.8333, 0.5, 0.1144], ["N", 0.0, 0.8333, 0.1144], ["N", 1.0, 0.3333, 0.1144], ["Ga", 0.1667, 0.6667, 0.1528], ["Ga", 0.3333, 1.0, 0.1528], ["Ga", 0.1667, 0.1667, 0.1528], ["Ga", 0.3333, 0.5, 0.1528], ["Ga", 0.5, 0.8333, 0.1528], ["Ga", 0.5, 0.3333, 0.1528], ["Ga", 0.6667, 0.6667, 0.1528], ["Ga", 0.8333, 1.0, 0.1528], ["Ga", 0.6667, 0.1667, 0.1528], ["Ga", 0.8333, 0.5, 0.1528], ["Ga", 0.0, 0.8333, 0.1528], ["Ga", 1.0, 0.3333, 0.1528], ["N", 0.0, 0.5, 0.1653], ["N", 0.1667, 0.8333, 0.1653], ["N", 0.0, 0.0, 0.1653], ["N", 0.1667, 0.3333, 0.1653], ["N", 0.3333, 0.6667, 0.1653], ["N", 0.3333, 0.1667, 0.1653], ["N", 0.5, 0.5, 0.1653], ["N", 0.6667, 0.8333, 0.1653], ["N", 0.5, 0.0, 0.1653], ["N", 0.6667, 0.3333, 0.1653], ["N", 0.8333, 0.6667, 0.1653], ["N", 0.8333, 0.1667, 0.1653], ["Ga", 0.0, 0.5, 0.2037], ["Ga", 0.1667, 0.8333, 0.2037], ["Ga", 0.0, 0.0, 0.2037], ["Ga", 0.1667, 0.3333, 0.2037], ["Ga", 0.3333, 0.6667, 0.2037], ["Ga", 0.3333, 0.1667, 0.2037], ["Ga", 0.5, 0.5, 0.2037], ["Ga", 0.6667, 0.8333, 0.2037], ["Ga", 0.5, 0.0, 0.2037], ["Ga", 0.6667, 0.3333, 0.2037], ["Ga", 0.8333, 0.6667, 0.2037], ["Ga", 0.8333, 0.1667, 0.2037], ["N", 0.1667, 0.6667, 0.2162], ["N", 0.3333, 1.0, 0.2162], ["N", 0.1667, 0.1667, 0.2162], ["N", 0.3333, 0.5, 0.2162], ["N", 0.5, 0.8333, 0.2162], ["N", 0.5, 0.3333, 0.2162], ["N", 0.6667, 0.6667, 0.2162], ["N", 0.8333, 1.0, 0.2162], ["N", 0.6667, 0.1667, 0.2162], ["N", 0.8333, 0.5, 0.2162], ["N", 0.0, 0.8333, 0.2162], ["N", 1.0, 0.3333, 0.2162], ["H", 0.3333, 1.0, 0.2362], ["H", 0.1667, 0.1667, 0.2362], ["H", 0.3333, 0.5, 0.2362], ["H", 0.5, 0.8333, 0.2362], ["H", 0.6667, 0.6667, 0.2362], ["H", 0.6667, 0.1667, 0.2362], ["H", 0.8333, 0.5, 0.2362], ["H", 0.0, 0.8333, 0.2362], ["H", 1.0, 0.3333, 0.2362], ["Zn", 0.7555, 0.8648, 0.73], ["Zn", 0.3235, 0.5078, 0.9488], ["Zn", 0.501, 0.3293, 0.6013], ["Zn", 0.0767, 0.2777, 0.7981], ["Zn", 0.1624, 0.1704, 0.5995], ["O", 0.9842, 0.0146, 0.5867], ["O", 0.4482, 0.988, 0.8577], ["O", 0.6777, 0.9608, 0.7531], ["Zn", 0.9217, 0.695, 0.7357], ["O", 0.532, 0.0027, 0.6862], ["O", 0.186, 0.6115, 0.7723], ["Zn", 0.2988, 0.5884, 0.7977], ["Zn", 0.3161, 0.2449, 0.8172], ["O", 0.5065, 0.5119, 0.9604], ["O", 0.6565, 0.8309, 0.9643], ["O", 0.7496, 0.8784, 0.8648], ["O", 0.4605, 0.3067, 0.638], ["O", 0.8416, 0.1571, 0.9665], ["O", 0.2097, 0.5337, 0.9219], ["Zn", 0.5288, 0.0535, 0.6499], ["Zn", 0.4944, 0.8291, 0.9469], ["Zn", 0.869, 0.5703, 0.669], ["Zn", 0.8697, 0.2951, 0.6568], ["Zn", 0.2884, 0.2548, 0.6986], ["O", 0.1976, 0.2124, 0.8469], ["O", 0.9894, 0.3031, 0.7649], ["O", 0.1859, 0.3364, 0.9641], ["Zn", 0.2155, 0.7766, 0.7567], ["Zn", 0.88, 0.0897, 0.7644], ["Sr", 0.5388, 0.8024, 0.6642], ["O", 0.2801, 0.6875, 0.666], ["Zn", 0.6564, 0.6735, 0.6056], ["Sr", 0.6476, 0.9225, 0.8043], ["O", 0.4569, 0.239, 0.6907], ["Zn", 0.6115, 0.3285, 0.6629], ["O", 0.2853, 0.3864, 0.6732], ["Zn", 0.3063, 0.6218, 0.8902], ["Zn", 0.9819, 0.4797, 0.771], ["Zn", 0.5199, 0.0028, 0.7548], ["Zn", 0.9582, 0.4942, 0.7117], ["Zn", 0.5736, 0.1388, 0.8363], ["Zn", 0.839, 0.5129, 0.6029], ["O", 0.0032, 0.6734, 0.926], ["Zn", 0.3134, 0.0018, 0.8008], ["Zn", 0.9987, 0.33, 0.6008], ["O", 0.9291, 0.1704, 0.6742], ["O", 0.1741, 0.8327, 0.9643], ["O", 0.9902, 0.4903, 0.5865], ["Zn", 0.329, 0.8069, 0.8388], ["Zn", 0.4766, 0.1006, 0.7107], ["O", 0.7641, 0.8699, 0.6912], ["Zn", 0.9936, 0.8187, 0.9478], ["Zn", 0.1584, 0.6505, 0.9457], ["Zn", 0.1004, 0.2553, 0.6534], ["Zn", 0.7627, 0.7389, 0.6669], ["O", 0.1704, 0.8342, 0.5882], ["O", 0.8012, 0.3782, 0.685], ["O", 0.9366, 0.6162, 0.6348], ["O", 0.288, 0.1445, 0.7838], ["Sr", 0.1504, 0.0352, 0.744], ["O", 0.7857, 0.8057, 0.9175], ["O", 0.8704, 0.6911, 0.852], ["Sr", 0.7715, 0.1438, 0.7104], ["Zn", 0.3328, 0.0006, 0.9486], ["O", 0.6093, 0.1928, 0.7386], ["O", 0.867, 0.4713, 0.8013], ["Zn", 0.4249, 0.9104, 0.8912], ["O", 0.5066, 0.4939, 0.5851], ["O", 0.4227, 0.7248, 0.8212], ["O", 0.4903, 0.019, 0.792], ["O", 0.3275, 0.9836, 0.6406], ["O", 0.7446, 0.6926, 0.7385], ["O", 0.1799, 0.3481, 0.587], ["Zn", 0.1143, 0.3388, 0.736], ["O", 0.866, 0.4947, 0.7436], ["Zn", 0.228, 0.4025, 0.8493], ["O", 0.7686, 0.079, 0.919], ["O", 0.7505, 0.163, 0.8306], ["O", 0.4784, 0.6105, 0.6302], ["O", 0.3361, 0.6777, 0.9654], ["O", 0.1552, 0.0519, 0.6908], ["Zn", 0.0688, 0.7688, 0.8553], ["O", 0.0475, 0.3863, 0.6369], ["O", 0.8168, 0.6635, 0.5872], ["O", 0.9409, 0.054, 0.7306], ["Sr", 0.9377, 0.0984, 0.8461], ["O", 0.089, 0.4362, 0.7086], ["O", 0.7806, 0.8201, 0.6328], ["O", 0.3352, 0.9295, 0.734], ["O", 0.6721, 0.3384, 0.5873], ["O", 0.34, 0.6731, 0.5869], ["O", 0.5494, 0.4351, 0.7642], ["Zn", 0.2145, 0.5129, 0.6803], ["O", 0.2205, 0.7331, 0.8748], ["Sr", 0.6283, 0.2923, 0.7841], ["Zn", 0.5094, 0.3402, 0.9551], ["O", 0.0001, 0.4869, 0.9643], ["Zn", 0.8705, 0.8068, 0.8818], ["Zn", 0.3543, 0.34, 0.7676], ["Zn", 0.3545, 0.5134, 0.601], ["Sr", 0.6417, 0.4346, 0.7208], ["Zn", 0.6836, 0.1408, 0.9472], ["O", 0.5062, 0.0012, 0.9629], ["Zn", 0.6869, 0.9029, 0.898], ["O", 0.6101, 0.9614, 0.6279], ["O", 0.6892, 0.2398, 0.6394], ["Zn", 0.3314, 0.9986, 0.6021], ["O", 0.2587, 0.2947, 0.7343], ["O", 0.1873, 0.8526, 0.8237], ["O", 0.0768, 0.9133, 0.8811], ["Zn", 0.9663, 0.0304, 0.6906], ["Zn", 0.5003, 0.843, 0.5996], ["Zn", 0.8579, 0.5183, 0.9494], ["O", 0.936, 0.076, 0.799], ["O", 0.499, 0.014, 0.585], ["Zn", 0.7975, 0.9766, 0.608], ["O", 0.0582, 0.3599, 0.8322], ["Zn", 0.8296, 0.9835, 0.9459], ["Zn", 0.6784, 0.6834, 0.9457], ["Zn", 0.8873, 0.3525, 0.8242], ["O", 0.4819, 0.2422, 0.8297], ["O", 0.3254, 0.9804, 0.9118], ["O", 0.9832, 0.6811, 0.699], ["O", 0.3756, 0.5319, 0.8686], ["O", 0.1338, 0.1207, 0.6357], ["Sr", 0.1641, 0.6429, 0.6218], ["Sr", 0.0018, 0.8544, 0.6173], ["Zn", 0.1423, 0.8112, 0.903], ["O", 0.057, 0.8044, 0.7618], ["O", 0.6612, 0.5405, 0.6723], ["Sr", 0.3082, 0.1054, 0.8704], ["O", 0.4884, 0.8027, 0.9095], ["Sr", 0.9268, 0.7209, 0.8043], ["O", 0.2837, 0.4015, 0.7975], ["Sr", 0.2291, 0.8511, 0.6869], ["Zn", 0.4644, 0.4697, 0.6538], ["Zn", 0.6678, 0.1653, 0.6036], ["O", 0.6575, 0.828, 0.5844], ["Sr", 0.5994, 0.6451, 0.8452], ["O", 0.8315, 0.1607, 0.5884], ["Sr", 0.0109, 0.3079, 0.9348], ["Zn", 0.6486, 0.6263, 0.7717], ["O", 0.9831, 0.9735, 0.9624], ["O", 0.355, 0.1691, 0.9638], ["Zn", 0.2951, 0.1344, 0.6535], ["O", 0.8186, 0.6549, 0.9651], ["O", 0.3296, 0.1648, 0.5862], ["O", 0.6824, 0.3337, 0.9598], ["O", 0.6995, 0.7244, 0.8021]]}, "structure_after_r2scan": {"lattice_angstrom": [[9.567, 5.524, 0.0], [-9.567, 5.524, 0.0], [0.0, 0.0, 51.004]], "sites_fractional": [["Ga", 0.998, 0.5007, 0.5503], ["Ga", 0.1637, 0.8322, 0.5519], ["Ga", 0.9943, 0.9996, 0.5509], ["Ga", 0.1685, 0.3369, 0.5497], ["Ga", 0.3317, 0.6693, 0.5501], ["Ga", 0.3311, 0.1656, 0.549], ["Ga", 0.5019, 0.5011, 0.5488], ["Ga", 0.6644, 0.8327, 0.5486], ["Ga", 0.4981, 0.0032, 0.5486], ["Ga", 0.6685, 0.336, 0.55], ["Ga", 0.83, 0.6685, 0.5511], ["Ga", 0.8321, 0.1641, 0.5509], ["N", 0.1646, 0.667, 0.5379], ["N", 0.329, 0.9985, 0.5372], ["N", 0.1642, 0.1674, 0.5379], ["N", 0.3341, 0.5029, 0.5375], ["N", 0.4975, 0.8352, 0.5371], ["N", 0.4997, 0.3321, 0.5373], ["N", 0.666, 0.6675, 0.5367], ["N", 0.8307, 0.0005, 0.5371], ["N", 0.6688, 0.1693, 0.5377], ["N", 0.8329, 0.5029, 0.5376], ["N", 0.9984, 0.8346, 0.5384], ["N", 0.9987, 0.3324, 0.5382], ["Ga", 0.1664, 0.6671, 0.4996], ["Ga", 0.332, 0.9991, 0.4992], ["Ga", 0.1659, 0.1665, 0.4994], ["Ga", 0.3334, 0.5006, 0.4992], ["Ga", 0.4995, 0.8333, 0.4991], ["Ga", 0.5002, 0.333, 0.4991], ["Ga", 0.6673, 0.6669, 0.4989], ["Ga", 0.8334, 0.0005, 0.4992], ["Ga", 0.6675, 0.1673, 0.4993], ["Ga", 0.8334, 0.5009, 0.4995], ["Ga", 0.9999, 0.8334, 0.5], ["Ga", 0.9996, 0.3331, 0.4996], ["N", 0.0, 0.5, 0.4866], ["N", 0.1667, 0.8333, 0.4866], ["N", 0.0, 0.0, 0.4866], ["N", 0.1667, 0.3333, 0.4866], ["N", 0.3333, 0.6667, 0.4866], ["N", 0.3333, 0.1667, 0.4866], ["N", 0.5, 0.5, 0.4866], ["N", 0.6667, 0.8333, 0.4866], ["N", 0.5, 0.0, 0.4866], ["N", 0.6667, 0.3333, 0.4866], ["N", 0.8333, 0.6667, 0.4866], ["N", 0.8333, 0.1667, 0.4866], ["Ga", 0.0, 0.5, 0.4483], ["Ga", 0.1667, 0.8333, 0.4483], ["Ga", 0.0, 0.0, 0.4483], ["Ga", 0.1667, 0.3333, 0.4483], ["Ga", 0.3333, 0.6667, 0.4483], ["Ga", 0.3333, 0.1667, 0.4483], ["Ga", 0.5, 0.5, 0.4483], ["Ga", 0.6667, 0.8333, 0.4483], ["Ga", 0.5, 0.0, 0.4483], ["Ga", 0.6667, 0.3333, 0.4483], ["Ga", 0.8333, 0.6667, 0.4483], ["Ga", 0.8333, 0.1667, 0.4483], ["N", 0.1667, 0.6667, 0.4357], ["N", 0.3333, 1.0, 0.4357], ["N", 0.1667, 0.1667, 0.4357], ["N", 0.3333, 0.5, 0.4357], ["N", 0.5, 0.8333, 0.4357], ["N", 0.5, 0.3333, 0.4357], ["N", 0.6667, 0.6667, 0.4357], ["N", 0.8333, 1.0, 0.4357], ["N", 0.6667, 0.1667, 0.4357], ["N", 0.8333, 0.5, 0.4357], ["N", 0.0, 0.8333, 0.4357], ["N", 1.0, 0.3333, 0.4357], ["Ga", 0.1667, 0.6667, 0.3973], ["Ga", 0.3333, 1.0, 0.3973], ["Ga", 0.1667, 0.1667, 0.3973], ["Ga", 0.3333, 0.5, 0.3973], ["Ga", 0.5, 0.8333, 0.3973], ["Ga", 0.5, 0.3333, 0.3973], ["Ga", 0.6667, 0.6667, 0.3973], ["Ga", 0.8333, 1.0, 0.3973], ["Ga", 0.6667, 0.1667, 0.3973], ["Ga", 0.8333, 0.5, 0.3973], ["Ga", 0.0, 0.8333, 0.3973], ["Ga", 1.0, 0.3333, 0.3973], ["N", 0.0, 0.5, 0.3848], ["N", 0.1667, 0.8333, 0.3848], ["N", 0.0, 0.0, 0.3848], ["N", 0.1667, 0.3333, 0.3848], ["N", 0.3333, 0.6667, 0.3848], ["N", 0.3333, 0.1667, 0.3848], ["N", 0.5, 0.5, 0.3848], ["N", 0.6667, 0.8333, 0.3848], ["N", 0.5, 0.0, 0.3848], ["N", 0.6667, 0.3333, 0.3848], ["N", 0.8333, 0.6667, 0.3848], ["N", 0.8333, 0.1667, 0.3848], ["Ga", 0.0, 0.5, 0.3464], ["Ga", 0.1667, 0.8333, 0.3464], ["Ga", 0.0, 0.0, 0.3464], ["Ga", 0.1667, 0.3333, 0.3464], ["Ga", 0.3333, 0.6667, 0.3464], ["Ga", 0.3333, 0.1667, 0.3464], ["Ga", 0.5, 0.5, 0.3464], ["Ga", 0.6667, 0.8333, 0.3464], ["Ga", 0.5, 0.0, 0.3464], ["Ga", 0.6667, 0.3333, 0.3464], ["Ga", 0.8333, 0.6667, 0.3464], ["Ga", 0.8333, 0.1667, 0.3464], ["N", 0.1667, 0.6667, 0.3339], ["N", 0.3333, 1.0, 0.3339], ["N", 0.1667, 0.1667, 0.3339], ["N", 0.3333, 0.5, 0.3339], ["N", 0.5, 0.8333, 0.3339], ["N", 0.5, 0.3333, 0.3339], ["N", 0.6667, 0.6667, 0.3339], ["N", 0.8333, 1.0, 0.3339], ["N", 0.6667, 0.1667, 0.3339], ["N", 0.8333, 0.5, 0.3339], ["N", 0.0, 0.8333, 0.3339], ["N", 1.0, 0.3333, 0.3339], ["H", 0.3333, 1.0, 0.3139], ["H", 0.1667, 0.1667, 0.3139], ["H", 0.3333, 0.5, 0.3139], ["H", 0.5, 0.8333, 0.3139], ["H", 0.6667, 0.6667, 0.3139], ["H", 0.6667, 0.1667, 0.3139], ["H", 0.8333, 0.5, 0.3139], ["H", 0.0, 0.8333, 0.3139], ["H", 1.0, 0.3333, 0.3139], ["Ga", 0.002, 0.4959, 0.0006], ["Ga", 0.1671, 0.8316, 0.0005], ["Ga", 0.9984, 0.9968, 0.9981], ["Ga", 0.168, 0.3311, 0.9991], ["Ga", 0.3335, 0.669, 0.0016], ["Ga", 0.3309, 0.1644, 0.9996], ["Ga", 0.5006, 0.5055, 0.9995], ["Ga", 0.6663, 0.8358, 0.0007], ["Ga", 0.5007, 0.0007, 0.9999], ["Ga", 0.6721, 0.3328, 0.999], ["Ga", 0.8315, 0.6656, 0.0014], ["Ga", 0.8378, 0.166, 0.0016], ["N", 0.1652, 0.6651, 0.0132], ["N", 0.3344, 0.0, 0.0125], ["N", 0.165, 0.1627, 0.012], ["N", 0.3349, 0.5008, 0.0125], ["N", 0.5007, 0.8362, 0.0132], ["N", 0.5034, 0.3365, 0.0107], ["N", 0.6653, 0.6677, 0.0127], ["N", 0.8349, 0.9975, 0.0131], ["N", 0.6677, 0.1672, 0.0123], ["N", 0.834, 0.4982, 0.0124], ["N", 0.0, 0.8321, 0.0125], ["N", 0.0038, 0.3325, 0.0134], ["Ga", 0.1662, 0.6665, 0.0512], ["Ga", 0.3336, 0.0, 0.0508], ["Ga", 0.1658, 0.1658, 0.0503], ["Ga", 0.3333, 0.4996, 0.0508], ["Ga", 0.5004, 0.8342, 0.0512], ["Ga", 0.5007, 0.334, 0.0502], ["Ga", 0.6661, 0.6668, 0.051], ["Ga", 0.8342, 0.9995, 0.0509], ["Ga", 0.6666, 0.1668, 0.0508], ["Ga", 0.8334, 0.4994, 0.0508], ["Ga", 0.0003, 0.8341, 0.0507], ["Ga", 0.0011, 0.3335, 0.0511], ["N", 0.0, 0.5, 0.0635], ["N", 0.1667, 0.8333, 0.0635], ["N", 0.0, 0.0, 0.0635], ["N", 0.1667, 0.3333, 0.0635], ["N", 0.3333, 0.6667, 0.0635], ["N", 0.3333, 0.1667, 0.0635], ["N", 0.5, 0.5, 0.0635], ["N", 0.6667, 0.8333, 0.0635], ["N", 0.5, 0.0, 0.0635], ["N", 0.6667, 0.3333, 0.0635], ["N", 0.8333, 0.6667, 0.0635], ["N", 0.8333, 0.1667, 0.0635], ["Ga", 0.0, 0.5, 0.1018], ["Ga", 0.1667, 0.8333, 0.1018], ["Ga", 0.0, 0.0, 0.1018], ["Ga", 0.1667, 0.3333, 0.1018], ["Ga", 0.3333, 0.6667, 0.1018], ["Ga", 0.3333, 0.1667, 0.1018], ["Ga", 0.5, 0.5, 0.1018], ["Ga", 0.6667, 0.8333, 0.1018], ["Ga", 0.5, 0.0, 0.1018], ["Ga", 0.6667, 0.3333, 0.1018], ["Ga", 0.8333, 0.6667, 0.1018], ["Ga", 0.8333, 0.1667, 0.1018], ["N", 0.1667, 0.6667, 0.1144], ["N", 0.3333, 1.0, 0.1144], ["N", 0.1667, 0.1667, 0.1144], ["N", 0.3333, 0.5, 0.1144], ["N", 0.5, 0.8333, 0.1144], ["N", 0.5, 0.3333, 0.1144], ["N", 0.6667, 0.6667, 0.1144], ["N", 0.8333, 1.0, 0.1144], ["N", 0.6667, 0.1667, 0.1144], ["N", 0.8333, 0.5, 0.1144], ["N", 0.0, 0.8333, 0.1144], ["N", 1.0, 0.3333, 0.1144], ["Ga", 0.1667, 0.6667, 0.1528], ["Ga", 0.3333, 1.0, 0.1528], ["Ga", 0.1667, 0.1667, 0.1528], ["Ga", 0.3333, 0.5, 0.1528], ["Ga", 0.5, 0.8333, 0.1528], ["Ga", 0.5, 0.3333, 0.1528], ["Ga", 0.6667, 0.6667, 0.1528], ["Ga", 0.8333, 1.0, 0.1528], ["Ga", 0.6667, 0.1667, 0.1528], ["Ga", 0.8333, 0.5, 0.1528], ["Ga", 0.0, 0.8333, 0.1528], ["Ga", 1.0, 0.3333, 0.1528], ["N", 0.0, 0.5, 0.1653], ["N", 0.1667, 0.8333, 0.1653], ["N", 0.0, 0.0, 0.1653], ["N", 0.1667, 0.3333, 0.1653], ["N", 0.3333, 0.6667, 0.1653], ["N", 0.3333, 0.1667, 0.1653], ["N", 0.5, 0.5, 0.1653], ["N", 0.6667, 0.8333, 0.1653], ["N", 0.5, 0.0, 0.1653], ["N", 0.6667, 0.3333, 0.1653], ["N", 0.8333, 0.6667, 0.1653], ["N", 0.8333, 0.1667, 0.1653], ["Ga", 0.0, 0.5, 0.2037], ["Ga", 0.1667, 0.8333, 0.2037], ["Ga", 0.0, 0.0, 0.2037], ["Ga", 0.1667, 0.3333, 0.2037], ["Ga", 0.3333, 0.6667, 0.2037], ["Ga", 0.3333, 0.1667, 0.2037], ["Ga", 0.5, 0.5, 0.2037], ["Ga", 0.6667, 0.8333, 0.2037], ["Ga", 0.5, 0.0, 0.2037], ["Ga", 0.6667, 0.3333, 0.2037], ["Ga", 0.8333, 0.6667, 0.2037], ["Ga", 0.8333, 0.1667, 0.2037], ["N", 0.1667, 0.6667, 0.2162], ["N", 0.3333, 1.0, 0.2162], ["N", 0.1667, 0.1667, 0.2162], ["N", 0.3333, 0.5, 0.2162], ["N", 0.5, 0.8333, 0.2162], ["N", 0.5, 0.3333, 0.2162], ["N", 0.6667, 0.6667, 0.2162], ["N", 0.8333, 1.0, 0.2162], ["N", 0.6667, 0.1667, 0.2162], ["N", 0.8333, 0.5, 0.2162], ["N", 0.0, 0.8333, 0.2162], ["N", 1.0, 0.3333, 0.2162], ["H", 0.3333, 1.0, 0.2362], ["H", 0.1667, 0.1667, 0.2362], ["H", 0.3333, 0.5, 0.2362], ["H", 0.5, 0.8333, 0.2362], ["H", 0.6667, 0.6667, 0.2362], ["H", 0.6667, 0.1667, 0.2362], ["H", 0.8333, 0.5, 0.2362], ["H", 0.0, 0.8333, 0.2362], ["H", 1.0, 0.3333, 0.2362], ["Zn", 0.7397, 0.8593, 0.7303], ["Zn", 0.3203, 0.5091, 0.9486], ["Zn", 0.5009, 0.3308, 0.6005], ["Zn", 0.0548, 0.2855, 0.7975], ["Zn", 0.1621, 0.1711, 0.5998], ["O", 0.9843, 0.0145, 0.5867], ["O", 0.4515, 0.9893, 0.8572], ["O", 0.6625, 0.9637, 0.7515], ["Zn", 0.9023, 0.6899, 0.7352], ["O", 0.5178, 0.0006, 0.6854], ["O", 0.1841, 0.6172, 0.7702], ["Zn", 0.2844, 0.5876, 0.7975], ["Zn", 0.2699, 0.2361, 0.8173], ["O", 0.5033, 0.5118, 0.9604], ["O", 0.6527, 0.8313, 0.9643], ["O", 0.7399, 0.8846, 0.8641], ["O", 0.4609, 0.3136, 0.6368], ["O", 0.8401, 0.1573, 0.9663], ["O", 0.2065, 0.5358, 0.922], ["Zn", 0.5226, 0.0528, 0.6491], ["Zn", 0.4899, 0.8288, 0.9469], ["Zn", 0.8608, 0.5703, 0.6685], ["Zn", 0.8642, 0.2953, 0.6567], ["Zn", 0.2708, 0.2533, 0.6984], ["O", 0.1648, 0.2094, 0.8488], ["O", 0.976, 0.3109, 0.7638], ["O", 0.1836, 0.3369, 0.9639], ["Zn", 0.2042, 0.7829, 0.7562], ["Zn", 0.8688, 0.0947, 0.7632], ["Sr", 0.5249, 0.8002, 0.6649], ["O", 0.2692, 0.6889, 0.6648], ["Zn", 0.6552, 0.6735, 0.606], ["Sr", 0.6271, 0.9204, 0.8012], ["O", 0.4389, 0.236, 0.6882], ["Zn", 0.6084, 0.3317, 0.6619], ["O", 0.2773, 0.3877, 0.6726], ["Zn", 0.2989, 0.6266, 0.8899], ["Zn", 0.9797, 0.4967, 0.7695], ["Zn", 0.5033, 0.0042, 0.7531], ["Zn", 0.9449, 0.4924, 0.7112], ["Zn", 0.559, 0.1489, 0.8357], ["Zn", 0.8362, 0.5122, 0.6028], ["O", 0.9974, 0.6683, 0.9264], ["Zn", 0.3161, 0.0278, 0.8028], ["Zn", 0.9968, 0.3298, 0.6011], ["O", 0.9207, 0.1688, 0.6739], ["O", 0.1711, 0.8322, 0.9642], ["O", 0.9872, 0.4888, 0.5863], ["Zn", 0.3168, 0.8117, 0.8383], ["Zn", 0.4599, 0.1007, 0.709], ["O", 0.749, 0.8683, 0.6911], ["Zn", 0.9904, 0.8161, 0.9477], ["Zn", 0.155, 0.65, 0.946], ["Zn", 0.093, 0.2502, 0.6534], ["Zn", 0.7542, 0.74, 0.667], ["O", 0.1683, 0.8348, 0.5879], ["O", 0.7906, 0.3762, 0.6842], ["O", 0.9323, 0.6151, 0.6345], ["O", 0.2443, 0.1355, 0.7843], ["Sr", 0.1361, 0.0324, 0.7428], ["O", 0.7734, 0.8052, 0.9171], ["O", 0.8515, 0.6858, 0.8512], ["Sr", 0.7526, 0.1357, 0.709], ["Zn", 0.3292, 0.0005, 0.9479], ["O", 0.5966, 0.1942, 0.7362], ["O", 0.872, 0.5042, 0.7995], ["Zn", 0.4257, 0.9204, 0.8911], ["O", 0.5053, 0.4959, 0.5849], ["O", 0.408, 0.7266, 0.8208], ["O", 0.4814, 0.0282, 0.7902], ["O", 0.321, 0.9844, 0.6401], ["O", 0.723, 0.6836, 0.7384], ["O", 0.1784, 0.3486, 0.587], ["Zn", 0.1141, 0.355, 0.7366], ["O", 0.8472, 0.4888, 0.7429], ["Zn", 0.2134, 0.4063, 0.8498], ["O", 0.7652, 0.0816, 0.9185], ["O", 0.7434, 0.205, 0.829], ["O", 0.4757, 0.613, 0.6302], ["O", 0.3331, 0.6778, 0.9656], ["O", 0.1397, 0.0501, 0.6915], ["Zn", 0.048, 0.7557, 0.8553], ["O", 0.0437, 0.3861, 0.6372], ["O", 0.8155, 0.6637, 0.5871], ["O", 0.9243, 0.0455, 0.7309], ["Sr", 0.905, 0.1173, 0.846], ["O", 0.0851, 0.4464, 0.7084], ["O", 0.7806, 0.8203, 0.6327], ["O", 0.3204, 0.9321, 0.7325], ["O", 0.6711, 0.3378, 0.5869], ["O", 0.338, 0.6727, 0.5867], ["O", 0.5371, 0.4215, 0.7654], ["Zn", 0.2013, 0.5115, 0.6784], ["O", 0.2068, 0.729, 0.8738], ["Sr", 0.651, 0.2994, 0.7806], ["Zn", 0.506, 0.34, 0.9554], ["O", 0.997, 0.4854, 0.9645], ["Zn", 0.8554, 0.8072, 0.8805], ["Zn", 0.3412, 0.3294, 0.7683], ["Zn", 0.3526, 0.5132, 0.6012], ["Sr", 0.6226, 0.4303, 0.72], ["Zn", 0.6813, 0.1404, 0.947], ["O", 0.5033, 0.0023, 0.9628], ["Zn", 0.6784, 0.903, 0.8979], ["O", 0.6054, 0.9591, 0.6281], ["O", 0.6838, 0.2386, 0.6389], ["Zn", 0.3298, 0.9996, 0.6018], ["O", 0.25, 0.2987, 0.7342], ["O", 0.1803, 0.8709, 0.8263], ["O", 0.0564, 0.8959, 0.8828], ["Zn", 0.9518, 0.0267, 0.6912], ["Zn", 0.4981, 0.841, 0.5999], ["Zn", 0.8538, 0.5161, 0.9493], ["O", 0.9062, 0.0855, 0.7995], ["O", 0.4969, 0.0128, 0.5849], ["Zn", 0.7959, 0.9756, 0.6083], ["O", 0.0502, 0.3785, 0.8316], ["Zn", 0.825, 0.9828, 0.9453], ["Zn", 0.6751, 0.6836, 0.9457], ["Zn", 0.8903, 0.3946, 0.8249], ["O", 0.4265, 0.206, 0.8281], ["O", 0.3159, 0.978, 0.9113], ["O", 0.9699, 0.6806, 0.6987], ["O", 0.366, 0.5324, 0.8688], ["O", 0.1342, 0.1214, 0.6358], ["Sr", 0.1606, 0.6447, 0.6211], ["Sr", 0.0023, 0.8554, 0.6178], ["Zn", 0.1362, 0.8034, 0.9029], ["O", 0.0404, 0.8007, 0.7607], ["O", 0.6535, 0.5403, 0.672], ["Sr", 0.2736, 0.0801, 0.8672], ["O", 0.4802, 0.8056, 0.9094], ["Sr", 0.9214, 0.7496, 0.8038], ["O", 0.2635, 0.399, 0.7968], ["Sr", 0.2147, 0.8493, 0.6861], ["Zn", 0.4583, 0.4706, 0.6539], ["Zn", 0.6659, 0.164, 0.6034], ["O", 0.6562, 0.8284, 0.5845], ["Sr", 0.5838, 0.6527, 0.8439], ["O", 0.8301, 0.1596, 0.5884], ["Sr", 0.0095, 0.3093, 0.9343], ["Zn", 0.6297, 0.6137, 0.7721], ["O", 0.9779, 0.9705, 0.9621], ["O", 0.3514, 0.1684, 0.9636], ["Zn", 0.2995, 0.1423, 0.6535], ["O", 0.8141, 0.6533, 0.9651], ["O", 0.3284, 0.1654, 0.5858], ["O", 0.6789, 0.3327, 0.9598], ["O", 0.6835, 0.7285, 0.8006]]}, "definitions": "The barrier for holes is the channel's valence edge less the insulator's, and that for electrons is the insulator's conduction edge less the channel's. By our own rule, the glass's valence edge passes over one filled level for every 20 anions, which in oxides usually puts it 0.2 to 0.7 eV under the highest, and with nitrogen can put it further. Its conduction edge passes over up to as many empty levels that are spread over fewer than ten atoms.", "run_times": ["r²SCAN and HSE06 on the channel's crystal (4 atoms): 11 s on 16 vCPUs (Intel Xeon).", "melt, quench and vibrations of the glass with PET-MAD, 6 runs (130 atoms): 2,488 to 2,893 s each on 4 vCPUs (AMD EPYC).", "r²SCAN relaxation of the glass in the DFT code, 6 runs (130 atoms): 944 to 1,927 s each on 16 vCPUs (Intel Xeon).", "levels of the glass in the DFT code, once with HSE06 and twice with dielectric-dependent PBE0, 6 runs (130 atoms): 876 to 1,721 s each on 16 vCPUs (Intel Xeon).", "melt and quench of the insulator on the channel with PET-MAD, 10 runs (317 atoms): 658 to 2,556 s each on 16 vCPUs (AMD EPYC, Intel Xeon).", "r²SCAN relaxation of the stack in the DFT code, 10 runs (407 atoms): 626 to 1,497 s each on 16 vCPUs (Intel Xeon)."]}